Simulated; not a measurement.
{"formula": "CoPd2Al2", "space_group": "Cmmm", "property": "electric field gradients and quadrupole couplings", "method": {"name": "r²SCAN", "program": "our DFT code", "known_error": "In our tests on 74 crystals, none a known magnet or with a U, 83 quadrupole couplings lay typically 10% from the measured ones, but small ones can be far off, and in four salts with nearly degenerate d orbitals Fe's Mössbauer splittings were mostly 1.6 to 3 times too large."}, "notes": ["The gradients are for atoms at rest. Vzz is the tensor's principal value of largest size. A coupling is the size of eQVzz/h, for the isotope's tabulated quadrupole moment Q (Stone, IAEA, INDC(NDS)-0833, 2021).", "The gradient at Pd is what is left of large parts that cancel. In our repeats of gradients over 0.3 × 10²¹ V/m² that passed our other checks, our DFT code's and VASP's sizes differed by over a quarter at 3 of 36 sites of Pd and 12 of 55 of Pt.", "The gradients are those of the magnetic state, whose order, uneven filling of the orbitals or slight distortion can give a site a gradient or an asymmetry that the structure's symmetry forbids. Where it makes a site's atoms differ, the largest is given. An NQR line leaves out the hyperfine field of that order, which would split it.", "The remaining notes are on the crystal's structure and ground state.", "r²SCAN puts the magnetic metals Cr, Fe and Co too low in energy beside many of their compounds, so one that has been made can seem unstable, most of all where that element is among its competing phases.", "r²SCAN can give a metal moments that are too large, or that the real one lacks, and can choose the wrong order."], "caution": "Some of these results are doubtful; see the notes after them.", "values": {"sites": {"Co": {"Vzz_1e21_V_per_m2": -0.13, "asymmetry": 0.57, "isotope": "59Co", "quadrupole_coupling_size_MHz": 1.32, "highest_NQR_line_MHz": 0.274}, "Pd": {"Vzz_1e21_V_per_m2": -1.41, "asymmetry": 0.45, "isotope": "105Pd", "quadrupole_coupling_size_MHz": 22.4, "highest_NQR_line_MHz": 6.49}, "Al": {"Vzz_1e21_V_per_m2": 0.08, "asymmetry": 0.34, "Vzz_axis": "along c", "isotope": "27Al", "quadrupole_coupling_size_MHz": 0.269, "highest_NQR_line_MHz": 0.079}}}, "structure": {"cell": {"a": 2.888, "b": 16.483, "c": 2.853}, "sites": [["Co", "2a", 0, 0, 0], ["Pd", "4i", 0, 0.178, 0], ["Al", "4j", 0, 0.4145, 0.5]], "relaxed_in": "r²SCAN", "starting_structure": "a calculated one from the Alexandria database"}, "ground_state": {"method": "r²SCAN", "program": "our DFT code", "energy_above_hull_meV_per_atom": 115, "magnetic_order": "antiferromagnetic"}, "notes_on_the_results": {"notes": ["By Löwdin's projections, Al's p orbital along the axis of Vzz holds 0.76 electrons, and the two across it 0.78 each on average. These counts move charge from anions to cations, so they compare only between sites with like neighbours, and to about 0.03 electron. In our tests an imbalance of under 0.2 electron followed the gradient poorly.", "At Co and Pd, a coarser mesh of k-points may change the gradient by up to a quarter, or by 0.04 × 10²¹ V/m² where it is small."]}, "run_times": {"this_property": ["Our DFT code, r²SCAN single point with electric field gradients, 2 runs (10 atoms, spin-polarised): 70 s (1,620 k-points) and 2.9 min (3,200 k-points) on 16 vCPUs (Intel Xeon).", "Our DFT code, r²SCAN single point (10 atoms, 800 k-points, spin-polarised): 50 s on 16 vCPUs (Intel Xeon).", "Together these used 78 vCPU-minutes."]}}